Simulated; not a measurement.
{"formula": "Sc3GeTe2", "space_group": "C2/c", "property": "orbital make-up of the electronic states", "method": {"name": "r²SCAN, with Löwdin's projections of the states", "program": "our DFT code", "known_error": "In our tests on 61 crystals, our DFT code and VASP agreed within 0.05 eV on a centre and 1 point on a share nine times in ten, but another choice of orbitals often changes a share by 10 to 60% of itself, and typically moves a centre by 0.1 eV, or by 0.3 for an early metal's d and 0.7 for a metal's p."}, "notes": ["Our DFT code projects the states on free atoms' orbitals, made orthogonal by Löwdin's method, and our own script averages over energy, so counts and shares are approximate.", "A shell's centre is the mean energy of the middle 80% of its filled states, over all its element's atoms, and its marks are the means around their 10% and 90% points. Its count includes its share of the bonds, so a formally empty shell has one too.", "Energies are from the Fermi level, and states are counted down to −17 eV. A shell may have gaps between its marks, so its centre is a mean and needn't be a level. Weight in a distant band can pull a mark far out, and the centre too.", "Densities of states are of both spins, and are converged to about 5%, except beside narrow peaks and in dips. Those at the Fermi level are averaged over about 0.1 eV, so beside a steep edge they take in its tail.", "The rest of the states lies in shells that aren't named, such as most elements' outer s, or in no orbital, as between the atoms. Most metals' empty p shells aren't projected on, so their neighbours' counts and shares take in part of that weight.", "The d shell of Sc is wide enough to take in part of the neighbours' states, so its weight in the filled states and at the Fermi level can be too high.", "These states are calculated without spin–orbit coupling, which would split Te 5p."], "values": {"filled_shells": {"Sc 3d": {"electrons_per_atom": 1.8, "centre_eV": -2.69, "lower_mark_eV": null, "upper_mark_eV": -0.5}, "Ge 4s": {"electrons_per_atom": 1.5, "centre_eV": -8.69, "lower_mark_eV": -9.0, "upper_mark_eV": -7.2}, "Ge 4p": {"electrons_per_atom": 3.5, "centre_eV": -2.18, "lower_mark_eV": -4.5, "upper_mark_eV": -1.4}, "Te 5s": {"electrons_per_atom": 1.7, "centre_eV": -12.55, "lower_mark_eV": -13.1, "upper_mark_eV": -11.6}, "Te 5p": {"electrons_per_atom": 4.7, "centre_eV": -4.21, "lower_mark_eV": -5.5, "upper_mark_eV": -2.7}}, "states_at_the_fermi_level_per_eV_per_atom": 0.4, "mean_states_per_eV_per_atom_in_ranges_from_the_fermi_level": {"−1.5 to 0 eV": 0.22, "−0.3 to 0 eV": 0.31, "0 to 0.3 eV": 0.5, "0 to 1.5 eV": 1.1}, "shares_at_the_fermi_level_percent": {"Sc 3d": 87, "Te 5p": 4, "Ge 4p": 3, "the rest": 6}, "states_at_the_fermi_level_per_eV_per_atom_of_its_element": {"Sc 3d": 0.69, "Ge 4s": 0.002, "Ge 4p": 0.071, "Te 5s": 0.003, "Te 5p": 0.05}}, "structure": {"cell": {"a": 7.136, "b": 12.201, "c": 7.039, "beta": 109.74}, "sites": [["Sc", "4c", 0.25, 0.25, 0], ["Sc", "8f", 0.2117, 0.072, 0.4942], ["Ge", "4e", 0, 0.9099, 0.25], ["Te", "4e", 0, 0.2587, 0.25], ["Te", "4e", 0, 0.5808, 0.25]], "relaxed_in": "r²SCAN", "starting_structure": "a calculated one from the Alexandria database"}, "ground_state": {"method": "r²SCAN", "program": "our DFT code", "energy_above_hull_meV_per_atom": 18, "magnetic_order": "none"}, "notes_on_the_results": {"notes": ["Part of Sc 3d lies far down, among the s bands, which pull its lower mark down to −7.0 eV, so that isn't given as a value.", "Within 1.5 eV of the Fermi level the density of states, per eV and atom and averaged over about 0.1 eV, is highest (2.16) at the upper end of that range. Within 1.5 eV of the Fermi level it is lowest (0.083) at −0.95 eV.", "The remaining notes are on the crystal's structure and ground state.", "The crystal lies 18 meV per atom above another structure of this formula, one from Alexandria in space group Fddd."]}, "run_times": {"this_property": ["Our DFT code, r²SCAN single point with density of states (12 atoms, 6×6×6 k-mesh, 1,210-point k-mesh for the density of states): 69 s on 16 vCPUs (AMD EPYC)."]}}